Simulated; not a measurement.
{"formula": "ScPuCl5", "space_group": "C2/c", "property": "effective masses", "method": {"name": "r²SCAN+rVV10 without spin–orbit coupling or phonons, as the bare bands' conductivity masses, averaged over each edge's carriers at 300 K", "program": "The DFT code and BoltzTraP2 26.3.1"}, "notes": ["A carrier's mass is the harmonic mean over directions.", "The distance to the next band is the least at one k-point, among the states within 0.1 eV of the edge.", "A density-of-states mass is that of one band with both spins which would hold as many carriers.", "The moments are held in their order, which a real crystal may have lost at 300 K. Another order, even of nearly the same energy, can halve or double a heavy mass.", "Values are capped at 50 mₑ. A heavier mass is only rough, and the interpolation's noise can make it far too light.", "In reality an actinide's 5f bands are much changed by spin–orbit coupling and by correlation, which are left out, so the figures for any edge that is made of them are only a rough guide.", "Coordinates of k are in the reciprocal axes of the conventional cell.", "The remaining notes are on the crystal's structure and ground state.", "A partly filled 5f shell has several states in r²SCAN, and a calculation can end in one that is up to 0.1 eV per atom above the lowest, with another gap and another ranking of the magnetic orders.", "r²SCAN puts the filled 5f levels of plutonium too high and the empty ones too low, so the real gap may be much wider than r²SCAN's, as it was by 1.5 to 2 eV in our tests of three dioxides.", "The ground state's two gaps alone don't show whether spin–orbit coupling has inverted the bands.", "With spin–orbit coupling a gap in r²SCAN+rVV10 is usually too narrow, unless the bands are inverted, so it needn't be nearer the real one than the gap without.", "r²SCAN+rVV10 can choose the wrong magnetic order, or give one to a crystal that really has none."], "caution": "Some of these results are doubtful; see the notes after them.", "structure": {"cell": {"a": 9.147, "b": 9.232, "c": 9.501, "beta": 112.25}, "sites": [["Sc", "4c", 0.25, 0.25, 0], ["Pu", "4e", 0, 0.0731, 0.25], ["Cl", "4e", 0, 0.7614, 0.25], ["Cl", "8f", 0.0729, 0.3274, 0.1212], ["Cl", "8f", 0.1997, 0.0064, 0.5575]], "relaxed_in": "r²SCAN+rVV10", "starting_structure": "a calculated one from the Alexandria database"}, "values": {"electron_mass_mₑ": 4.2, "electron_masses_by_direction_mₑ": {"along b": 3.1, "at 3° from a": 3.3, "at 3° from the normal to the ab plane": 11}, "electron_density_of_states_mass_mₑ": 3.0, "effective_density_of_conduction_states_at_300_K_per_cm3": 1.3e+20, "conduction_bottom_at": "zone-boundary point k = (0, 1, 0)", "distance_to_the_next_conduction_band_of_its_spin_eV": 0.0, "distance_to_the_conduction_bottom_of_the_other_spin_eV": 0.21, "hole_mass_mₑ": 5.9, "hole_masses_by_direction_mₑ": {"along [101]": 2.1, "along b": 42, "at 3° from [10−1]": "over 50"}, "hole_density_of_states_mass_mₑ": 5.6, "effective_density_of_valence_states_at_300_K_per_cm3": 3.4e+20, "valence_top_at": "Γ", "distance_to_the_next_valence_band_of_its_spin_eV": 0.14, "distance_to_the_valence_top_of_the_other_spin_eV": "over 3"}, "ground_state": {"method": "r²SCAN+rVV10", "program": "dft", "energy_above_hull_meV_per_atom": 94, "magnetic_order": "ferromagnetic"}, "notes_on_the_results": {"notes": ["Spin–orbit coupling, which is left out, takes much of r²SCAN+rVV10's gap, so the real masses may be far from these, and even several times lighter.", "Holes, whose edge lies at Γ: 2.12 mₑ along [101], 42.0 along b and 62 at 3° from [10−1], with a harmonic mean of 5.87. Their density-of-states mass, that of one band with both spins which would hold as many carriers as all their valleys do, is 5.64 mₑ. At the edge's own wavevector, the next band of its spin lies 0.34 eV lower. Among the states within 0.1 eV of the edge, that vertical distance falls to about 0.14 eV. The other spin's edge lies about 3.96 eV lower.", "HSE06 puts the valence top at zone-boundary point k = (0, 1, 0), so the holes' masses may differ from these.", "The gap of these bands, 0.20 eV, is well under HSE06's, 0.67, so their edges may be other states than the real ones, or have other shapes.", "The remaining notes are on the crystal's structure and ground state.", "The ground state's moments on plutonium are the spins alone, without the orbital moments that spin–orbit coupling brings. The real moments on plutonium, and their order, may be quite different, or they may vanish."], "on_the_method": {"known_error": "We have no test on magnets or on bands as narrow as its electrons' and holes', whose masses depend strongly on the functional, and whose real carriers often hop as small polarons."}}, "run_times": {"this_property": ["r²SCAN+rVV10 single point with band energies, 6 runs (14 atoms, 128 k-points, spin-polarised): from 1.8 min (bands at 37 k-points) to 4.5 min (bands at 290 k-points) on 16 vCPUs (Intel Xeon), summing to 18 min.", "BoltzTraP2, band interpolation and Boltzmann transport (14 atoms, 14 bands, 597 irreducible k-points): 25 s on 4 vCPUs (AMD EPYC).", "Together these used 4.8 vCPU-hours."]}}